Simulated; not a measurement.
{"formula": "YBiOS2", "space_group": "P4/nmm", "property": "spin–orbit splittings at the band edges", "method": {"name": "r²SCAN with spin–orbit coupling", "program": "dft", "known_error": "In our tests on 11 semiconductors with no atom heavier than tellurium, r²SCAN's split-off energies were typically 5% under the measured ones (in Carrier and Wei, arXiv:cond-mat/0403409), while its gaps are usually too narrow, and its spin splittings have had only one test against measurement (Sakano et al., arXiv:1205.3005)."}, "notes": ["The bands, and so the gap, were made self-consistent with spin–orbit coupling, with no atom moved.", "The crystal has an inversion, which with time reversal keeps every level twofold, so no band's spins are split.", "The remaining notes are on the crystal's structure and ground state.", "The ground state's two gaps alone don't show whether spin–orbit coupling has inverted the bands.", "Without spin–orbit coupling, the gap in r²SCAN+rVV10 of a compound of Pb, Bi or Po can be far wider than the real one, as it is in PbTe and Bi₂Te₃.", "With spin–orbit coupling a gap in r²SCAN+rVV10 is usually too narrow, unless the bands are inverted, so it needn't be nearer the real one than the gap without."], "caution": "Some of these results are doubtful; see the notes after them.", "values": {"r²SCAN_gap_without_the_coupling_eV": 0.93, "r²SCAN_gap_with_the_coupling_eV": 0.35, "valence_spin_splitting_meV": 0, "valence_spin_splitting_coefficient_α_eV_Å": 0, "conduction_spin_splitting_meV": 0, "conduction_spin_splitting_coefficient_α_eV_Å": 0}, "structure": {"origin_choice": 2, "cell": {"a": 3.903, "c": 13.933}, "sites": [["Y", "2c", 0.25, 0.25, 0.0796], ["Bi", "2c", 0.25, 0.25, 0.6363], ["O", "2a", 0.75, 0.25, 0], ["S", "2c", 0.25, 0.25, 0.3933], ["S", "2c", 0.25, 0.25, 0.8164]], "relaxed_in": "r²SCAN+rVV10", "starting_structure": "a calculated one from the Open Quantum Materials Database"}, "ground_state": {"method": "r²SCAN+rVV10", "program": "dft", "energy_above_hull_meV_per_atom": 56, "magnetic_order": "none"}, "notes_on_the_results": {"notes": ["In so narrow a gap the coupling may have inverted the bands, which this calculation doesn't check.", "Without the coupling, neither edge is a threefold level that lies clear of the other bands, so no split-off energy is given."]}, "run_times": {"this_property": ["r²SCAN single point, 2 runs (10 atoms): 9 s (50 k-points) and 14 s (196 k-points) on 4 vCPUs (AMD EPYC).", "r²SCAN single point with band energies, 5 runs (10 atoms, 50 k-points): from 6 s (bands at 4 k-points) to 13 s (bands at 28 k-points) on 4 vCPUs (AMD EPYC), summing to 49 s.", "r²SCAN+SOC single point with band energies (10 atoms, 50 k-points, with a search for the band edges over many further k-points): 10 s on 16 vCPUs (AMD EPYC).", "Together these used 7.5 vCPU-minutes."]}}